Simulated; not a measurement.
{"formula": "CaPtF5", "space_group": "C2/c", "property": "electric field gradients and quadrupole couplings", "method": {"name": "r²SCAN", "program": "dft", "known_error": "In our tests on 74 crystals, none a known magnet or with a U, 83 quadrupole couplings lay typically 10% from the measured ones, but small ones can be far off, and in four salts with nearly degenerate d orbitals Fe's Mössbauer splittings were mostly 1.6 to 3 times too large."}, "notes": ["The gradients are for atoms at rest. Vzz is the tensor's principal value of largest size. A coupling is the size of eQVzz/h, for the isotope's tabulated quadrupole moment Q (Stone, IAEA, INDC(NDS)-0833, 2021). A site's number counts its element's sites in the structure's order.", "Spin–orbit coupling is left out, which can move the gradients at and beside Pt. In our tests it moved some heavy elements' by next to nothing, and Bi's in Bi₂Se₃ by over half.", "The gradients are those of the magnetic state, whose order, uneven filling of the orbitals or slight distortion can give a site a gradient or an asymmetry that the structure's symmetry forbids. Where it makes a site's atoms differ, the largest is given. An NQR line leaves out the hyperfine field of that order, which would split it.", "The remaining notes are on the crystal's structure and ground state.", "With spin–orbit coupling a gap in r²SCAN is usually too narrow, so it needn't be nearer the real one than the gap without.", "The magnetic orders were compared without spin–orbit coupling, which is strong on Pt, and can change which is lowest.", "r²SCAN can choose the wrong magnetic order, or give one to a crystal that really has none."], "caution": "The crystal's structure or ground state is in some doubt; see the notes after the results.", "values": {"sites": {"Ca": {"Vzz_1e21_V_per_m2": -2.2, "asymmetry": 0.63, "Vzz_axis": "towards a neighbouring F", "isotope": "43Ca", "quadrupole_coupling_size_MHz": 2.17, "highest_NQR_line_MHz": 0.445}, "Pt": {"Vzz_1e21_V_per_m2": null}, "F1": {"Vzz_1e21_V_per_m2": 14.7, "asymmetry": 0.39}, "F2": {"Vzz_1e21_V_per_m2": 16.4, "asymmetry": 0.29}, "F3": {"Vzz_1e21_V_per_m2": 18.8, "asymmetry": 0.01}}}, "structure": {"cell": {"a": 9.304, "b": 6.436, "c": 8.348, "beta": 116.82}, "sites": [["Ca", "4e", 0, 0.4642, 0.25], ["Pt", "4a", 0, 0, 0], ["F", "4e", 0, 0.1101, 0.25], ["F", "8f", 0.0039, 0.3063, 0.971], ["F", "8f", 0.2362, 0.0074, 0.62]], "relaxed_in": "r²SCAN", "starting_structure": "a guess, made by putting other elements into another crystal's structure, and relaxing or resizing it with learned potentials"}, "ground_state": {"method": "r²SCAN", "program": "dft", "energy_above_hull_meV_per_atom": 106, "magnetic_order": "antiferromagnetic"}, "notes_on_the_results": {"notes": ["In 10²¹ V/m², Vzz comes out as −19.1 (asymmetry 0.40) at Pt. That isn't given as a value, since it's what is left of large parts that cancel, on which our codes have disagreed.", "The remaining notes are on the crystal's structure and ground state.", "Without a U, the gap in r²SCAN of a compound with moments on an open d shell can be several times too narrow."]}, "run_times": {"this_property": ["r²SCAN single point with electric field gradients (14 atoms, 189 k-points, spin-polarised): 23 s on 16 vCPUs (AMD EPYC)."]}}